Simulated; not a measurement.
{"material": "P6/mmm ThNi₂(10-11) on Pm-3m HoMg(110)", "family": "joints between two conductors", "design": {"substrate": "HoMg", "film": "ThNi2", "fit": 1}, "method": "One abrupt interface between two stoichiometric slabs in vacuum, at 0 K, with the film strained to the substrate. Indices are on the axes of each space group's standard setting. Each crystal was relaxed beforehand in r²SCAN+rVV10 in VASP. The learned potential PET-MAD ranked its faces and endings, and with D3 chose the arrangement, and but for magnetic metals and some other magnets set the film's thinning and inner displacements and each slab's far face, which DFT holds as they are. r²SCAN+rVV10 in our DFT code (PAW, 480 eV, dipole correction) relaxed up to 6 Å on each side of the interface, and the same atoms of each slab alone, for up to three pairs of endings. The values are those of the pair with the highest work of separation less the cost of its two cuts, which is the potential's less what the bare slabs gain in DFT.", "check_against_measurements": {"summary": "The works were compared with published values for 30 pairs. The 6 pairs of solid elements, whose values rest on estimated surface energies, were 0.27 J/m² off (root mean square), but the 24 of a metal on a carbide, nitride or boride, mostly measured as liquid drops and then raised by 28% (the median by which the solid metals' calculated surface energies exceed their liquids' measured surface tensions), were 1.3 J/m² too high on average, and their differences hardly beat predicting none (1.15 against 1.26 J/m²). The work functions of 41 faces, nearly all of elements, were 0.31 eV off, and 0.11 eV too low on average. Works between other compounds, and the distance, are unchecked. About a fifth of the library was added after this comparison: most of its magnets, ordered alloys and semimetals, every crystal of over 24 atoms, and those with Pr, Nd or a noble gas.", "properties": {"work of separation": {"bar": "missed, with an error in a change of 1.18 J/m², against a bar of 0.45 and 1.44 for predicting no change", "least_change_taken_as_resolved": "1.45 J/m²"}, "contact potential": {"bar": "missed, with an error in a change of 0.41 eV, against a bar of 0.30 and 0.82 for predicting no change", "least_change_taken_as_resolved": "0.45 eV"}}}, "known_limit": "Where our DFT code holds a lanthanide's 4f shell in the core, it uses pslibrary's PAW files with an added f projector. That projector was set by agreement with VASP, so a repeat in VASP isn't wholly independent.", "warnings": ["The 4f electrons of Ho are held in the core, as for a trivalent atom, by pslibrary's PAW files with an added f projector that was set by agreement with VASP.", "Nothing tests how far the two crystals would react in time, or whether this interface could be grown. Other faces, endings or oxygen contents can give very different values."], "caution": "Some of these results are doubtful; see the notes after them.", "substrate": {"formula": "HoMg", "space_group": "Pm-3m", "lattice_lengths_A": [3.764, 3.764, 3.764], "face": "(110)", "cells_in_the_ending": 1, "outer_planes_before_relaxing": "HoMg, HoMg at 2.7 Å", "on_the_relaxed_bare_face": "each element's outermost atom lies at a depth of 0.0 Å for Mg and 0.3 Å for Ho", "bare_work_function_eV": 3.8}, "film": {"formula": "ThNi2", "space_group": "P6/mmm", "lattice_lengths_A": [4.066, 4.066, 3.759], "face": "(10-11)", "cells_in_the_ending": 1, "outer_planes_before_relaxing": "Ni, Th at 0.4 Å, Ni at 0.9 Å, Ni at 2.6 Å", "on_the_relaxed_bare_face": "each element's outermost atom lies at a depth of 0.0 Å for Th and 0.0 Å for Ni", "note": "The lattice lengths are the unstrained crystal's, and the bare levels the strained film's.", "bare_work_function_eV": 3.28}, "fit": "4 cells of ThNi₂(10-11) on 4 of HoMg(110), with [11-2-3] along [1-10], in 80.1 Å² and 100 atoms; the film is strained by +0.0% and −4.3% in the plane and +3.6% along its normal", "values": {"work_of_separation_J_per_m2": 2.56, "shortest_distance_across_A": 2.56, "contact_potential_eV": -0.52}, "standard_errors": {}, "definitions": {"work_of_separation_J_per_m2": "The energy to part the interface into two relaxed slabs, with the film still strained.", "shortest_distance_across_A": "The shortest distance between an atom of the substrate and one of the film.", "contact_potential_eV": "The film's work function less the substrate's, on the bare faces that join."}, "search": ["the learned potential PET-MAD, with D3's dispersion, relaxed 32 placings, and has a work of separation of 2.50 J/m² for this one", "HoMg ends, before relaxing and in one cell of its face, in HoMg, HoMg at 2.7 Å", "ThNi₂ ends, before relaxing and in one cell of its face, in Ni, Th at 0.4 Å, Ni at 0.9 Å, Ni at 2.6 Å", "the potential has no spin, and was given Y in place of Ho"], "other_endings": [], "bonding": "shortest distance across 2.56 Å (Ni–Mg, the film's atom first); contacts within 1.17 times their covalent radii and 0.7 Å of both atoms' shortest: Ni–Mg 8.7 per nm² at 2.56–2.93 Å, Ni–Ho 13.7 per nm² at 2.64–3.17 Å, Th–Mg 2.5 per nm² at 3.20–3.30 Å, Th–Ho 3.7 per nm² at 3.34–3.50 Å", "structure": {"cell_A": [[0.0, 5.323, 0.0], [-15.055, 0.0, 0.0], [0.0, 0.0, 38.4]], "symbols": "Ho Mg Ho Mg Ho Mg Ho Mg Ho Mg Ho Mg Ho Mg Ho Mg Ho Mg Ho Mg Ho Mg Ho Mg Ho Mg Ho Mg Ho Mg Ho Mg Ho Mg Ho Mg Ho Mg Ho Mg Ni Th Ni Ni Th Ni Ni Th Ni Ni Th Ni Ni Th Ni Ni Th Ni Ni Th Ni Ni Th Ni Ni Th Ni Ni Th Ni Ni Th Ni Ni Th Ni Ni Th Ni Ni Th Ni Ni Th Ni Ni Th Ni Ni Th Ni Ni Th Ni Ni Th Ni Ni Th Ni", "substrate_atoms": 40, "positions_from_the_learned_potential_A": [[-11.29, 5.31, 7.39], [-9.41, 2.65, 7.24], [-11.3, 2.66, 9.92], [-9.41, 5.32, 10.01], [-11.29, 0.0, 12.65], [-9.41, 2.66, 12.65], [-11.28, 2.66, 15.37], [-9.36, 0.02, 15.47], [-11.28, 5.27, 18.29], [-9.21, 2.66, 17.93], [-7.53, 5.31, 7.39], [-5.65, 2.65, 7.24], [-7.53, 2.66, 9.92], [-5.65, 5.32, 10.01], [-7.53, 0.0, 12.65], [-5.65, 2.66, 12.65], [-7.48, 2.67, 15.3], [-5.68, 5.32, 15.34], [-7.42, 0.09, 18.19], [-5.51, 2.74, 18.09], [-3.76, 5.31, 7.39], [-1.88, 2.65, 7.24], [-3.77, 2.66, 9.92], [-1.88, 5.32, 10.01], [-3.76, 0.0, 12.65], [-1.88, 2.66, 12.65], [-3.79, 2.66, 15.22], [-1.85, 5.3, 15.3], [-3.7, 0.01, 17.87], [-2.04, 2.71, 17.85], [-0.0, 5.31, 7.39], [-13.17, 2.65, 7.24], [-0.0, 2.66, 9.92], [-13.17, 5.32, 10.01], [0.0, 0.0, 12.65], [-13.17, 2.66, 12.65], [-0.04, 2.64, 15.29], [-13.2, 5.32, 15.47], [-0.15, 5.23, 18.26], [-13.34, 2.5, 17.92], [-4.11, 3.47, 31.14], [-5.28, 1.06, 31.16], [-6.38, 3.88, 30.7], [-3.37, 1.52, 29.15], [-4.45, 4.17, 28.45], [-5.5, 1.54, 28.11], [-6.19, 2.94, 26.35], [-3.5, 1.66, 25.9], [-4.58, 4.36, 25.45], [-5.61, 0.4, 23.63], [-6.25, 3.09, 23.22], [-3.77, 1.98, 22.71], [-4.45, 3.24, 20.55], [-1.46, 2.03, 20.91], [-7.05, 2.54, 20.16], [-7.87, 2.14, 31.14], [-9.04, 5.06, 31.16], [-10.14, 2.55, 30.7], [-7.14, 0.19, 29.15], [-8.21, 2.84, 28.45], [-9.27, 0.2, 28.11], [-9.95, 1.61, 26.35], [-7.27, 0.33, 25.9], [-8.35, 3.03, 25.45], [-8.51, 4.65, 23.65], [-10.01, 1.77, 23.4], [-7.58, 0.98, 22.06], [-9.17, 1.31, 20.22], [-5.18, 0.47, 20.87], [-11.23, 2.42, 19.44], [-11.63, 0.81, 31.14], [-12.81, 3.72, 31.16], [-13.91, 1.22, 30.7], [-10.9, 4.18, 29.15], [-11.98, 1.51, 28.45], [-13.03, 4.2, 28.11], [-13.72, 0.28, 26.35], [-11.03, 4.32, 25.9], [-12.11, 1.7, 25.45], [-12.78, 3.25, 23.82], [-13.8, 0.62, 23.35], [-10.93, 4.51, 23.03], [-11.34, 0.71, 21.14], [-9.1, 4.1, 20.96], [-13.48, 0.96, 20.12], [-0.34, 4.8, 31.14], [-1.52, 2.39, 31.16], [-2.61, 5.21, 30.7], [-14.66, 2.85, 29.15], [-0.69, 0.18, 28.45], [-1.74, 2.87, 28.11], [-2.43, 4.27, 26.35], [-14.79, 2.99, 25.9], [-0.82, 0.37, 25.45], [-1.59, 1.84, 23.76], [-2.63, 4.54, 23.29], [-15.04, 3.43, 22.96], [-0.28, 4.97, 21.07], [-12.9, 3.49, 21.05], [-2.41, 4.49, 20.08]], "relaxed_positions_A": [[-11.29, 5.31, 7.39], [-9.41, 2.65, 7.24], [-11.3, 2.66, 9.92], [-9.41, 5.32, 10.01], [-11.29, 0.0, 12.65], [-9.41, 2.66, 12.65], [-11.28, 2.67, 15.38], [-9.36, 0.04, 15.45], [-11.27, 5.3, 18.24], [-9.21, 2.69, 17.89], [-7.53, 5.31, 7.39], [-5.65, 2.65, 7.24], [-7.53, 2.66, 9.92], [-5.65, 5.32, 10.01], [-7.53, 0.0, 12.65], [-5.65, 2.66, 12.65], [-7.47, 2.69, 15.28], [-5.65, 5.34, 15.34], [-7.42, 0.13, 18.15], [-5.5, 2.79, 18.08], [-3.76, 5.31, 7.39], [-1.88, 2.65, 7.24], [-3.77, 2.66, 9.92], [-1.88, 5.32, 10.01], [-3.76, 0.0, 12.65], [-1.88, 2.66, 12.65], [-3.79, 2.68, 15.22], [-1.85, 5.32, 15.3], [-3.66, 0.07, 17.89], [-1.98, 2.78, 17.81], [-0.0, 5.31, 7.39], [-13.17, 2.65, 7.24], [-0.0, 2.66, 9.92], [-13.17, 5.32, 10.01], [0.0, 0.0, 12.65], [-13.17, 2.66, 12.65], [-0.05, 2.67, 15.25], [-13.21, 5.34, 15.46], [-0.12, 5.28, 18.24], [-13.33, 2.53, 17.86], [-4.18, 3.43, 31.15], [-5.35, 1.02, 31.17], [-6.45, 3.84, 30.71], [-3.44, 1.48, 29.16], [-4.52, 4.13, 28.46], [-5.58, 1.49, 28.12], [-6.26, 2.9, 26.36], [-3.57, 1.61, 25.91], [-4.65, 4.32, 25.46], [-5.77, 0.31, 23.57], [-6.23, 3.02, 23.21], [-3.84, 1.87, 22.72], [-4.47, 3.21, 20.59], [-1.54, 2.0, 20.88], [-7.06, 2.58, 20.13], [-7.94, 2.1, 31.15], [-9.11, 5.01, 31.17], [-10.21, 2.51, 30.71], [-7.21, 0.15, 29.16], [-8.28, 2.8, 28.46], [-9.34, 0.16, 28.12], [-10.02, 1.57, 26.36], [-7.34, 0.28, 25.91], [-8.42, 2.99, 25.46], [-8.42, 4.65, 23.6], [-10.03, 1.71, 23.34], [-7.59, 0.99, 21.98], [-9.15, 1.31, 20.14], [-5.22, 0.43, 20.82], [-11.25, 2.39, 19.41], [-11.7, 0.77, 31.15], [-12.88, 3.68, 31.17], [-13.98, 1.18, 30.71], [-10.97, 4.14, 29.16], [-12.05, 1.47, 28.46], [-13.1, 4.15, 28.12], [-13.79, 0.24, 26.36], [-11.1, 4.27, 25.91], [-12.18, 1.66, 25.46], [-12.81, 3.23, 23.79], [-13.84, 0.59, 23.3], [-10.89, 4.42, 23.02], [-11.29, 0.65, 21.1], [-9.08, 4.1, 20.91], [-13.43, 0.92, 20.07], [-0.41, 4.76, 31.15], [-1.59, 2.35, 31.17], [-2.69, 5.17, 30.71], [-14.73, 2.81, 29.16], [-0.76, 0.14, 28.46], [-1.81, 2.82, 28.12], [-2.5, 4.23, 26.36], [-14.86, 2.94, 25.91], [-0.89, 0.33, 25.46], [-1.65, 1.8, 23.76], [-2.66, 4.49, 23.28], [-15.07, 3.35, 22.89], [-0.24, 4.95, 21.02], [-12.9, 3.48, 20.98], [-2.45, 4.56, 20.09]], "largest_force_eV_per_A": 0.03}, "notes_on_the_results": {"warnings": ["The joined cell has rearranged, moving an atom of Ni in ThNi₂ by 1.6 Å, and another search could end elsewhere."]}, "run_times": ["structure search with the learned potential PET-MAD and D3 (100 atoms): 97 s on 16 vCPUs (Intel Xeon).", "r²SCAN+rVV10 relaxation of a slab in our DFT code, 3 runs (40 to 100 atoms): 35 to 605 s each on 16 vCPUs (AMD EPYC, Intel Xeon).", "r²SCAN+rVV10 single point of a slab in our DFT code, 3 runs (40 to 100 atoms): 37 to 247 s each on 16 vCPUs (AMD EPYC)."]}